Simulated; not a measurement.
{"material": "amorphous Ge₂₀Ag₁₁Se₄₇S₂₂", "family": "infrared chalcogenide glasses", "design": {"base": "Se", "second": "S", "second_percent": 22, "third": "Ge", "third_percent": 20, "fourth": "Ag", "fourth_percent": 11}, "nominal_atomic_percent": {"Ag": 11.0, "Ge": 20.0, "S": 22.0, "Se": 47.0}, "method": "One cell of this glass, which learned potentials quenched from the melt and DFT then relaxed. One cell's values scatter about the glass's. The melts were cooled under a load, which was chosen to bring six trial glasses near their measured densities. So fast a quench leaves more disorder than a real glass has, and the composition may really crystallise or unmix. VASP then calculated the cells in r²SCAN+rVV10 at one k-point, without spin. A cell counts as relaxed if no force is over 0.15 eV/Å. A learned potential proposes how the ions follow a strain or a field, and directions in which it slides are pinned. That can leave one cell's modulus a fifth too high. The moduli are Voigt's averages, an upper bound. Neighbours are counted within 0.4 Å of the sum of their covalent radii but not across four-membered rings, and their means are over the atoms. The mean bond length averages each kind of bond's median. The formation energy is from the elements' crystals and molecules, whose runs had their own cutoff and k-meshes, with no correction. The electrons' responses are plain r²SCAN's. The spectrum is of independent electrons on a finer mesh, with the empty bands raised by HSE06's shift. Tauc's line is fitted where α is 100,000 to 400,000 per cm. The index is at 1550 nm, from that spectrum alone. The index leaves out the defects' absorption, below the Tauc gap or under 0.25 eV in r²SCAN. A nearly gapless cell's index can be a fifth from the others'.", "check_against_measurements": {"summary": "Against measurements on chalcogenide films and glasses, this method's mean error, and its root-mean-square error in a change, were: density 3% low and 4% (32 cases, and 1 with no value); Young's modulus 14% low and 20% (32 cases); index 7% high and 11% (18 cases); dielectric constant κ 4% high and 24% (8 cases, and 2 with no value); Tauc gap 22% low and 29% (27 cases). Over amorphous materials of all sorts, they were 1% high and 2% for 50 bond lengths, and 1% high and 13% for 53 coordination numbers. Between like materials the Tauc gap did no better than predicting no change. There were too few cases to judge dielectric constant κ. No formation energy or thermal conductivity was compared.", "properties": {"density": {"bar": "met", "least_change_taken_as_resolved": "10%"}, "Young's modulus": {"bar": "missed, with an error in a change of 20%, against a bar of 13% and 44% for predicting no change", "least_change_taken_as_resolved": "22%"}, "refractive index": {"bar": "missed, with an error in a change of 11%, against a bar of 3.5% and 22% for predicting no change", "least_change_taken_as_resolved": "13%"}, "mean bond length": {"bar": "missed, with an error in a change of 2.7% among films, against a bar of 2% and 22% for predicting no change", "least_change_taken_as_resolved": "4%"}, "mean coordination number": {"bar": "missed, with an error in a change of 13% (15% among films), against a bar of 10% and 69% for predicting no change", "least_change_taken_as_resolved": "17%"}}, "failed": {"Tauc gap, between like materials": "an error in a change of 29%, against a bar of 9% and 24% for predicting no change"}}, "atoms_in_the_cell": {"Ag": 10, "Ge": 20, "S": 22, "Se": 47}, "density_g_per_cm3": 4.334, "youngs_modulus_gpa": 19.3, "mean_coordination": 2.828, "mean_bond_length_angstrom": 2.416, "formation_energy_ev_per_atom": -0.11, "bulk_modulus_gpa": 15.047, "shear_modulus_gpa": 7.502, "failures": [], "structure_from_the_learned_potential": {"cubic_cell_side_angstrom": 13.769, "positions_angstrom": {"Ag": [[2.791, 10.596, 10.3], [10.186, 12.907, 8.761], [9.903, 8.84, 9.668], [3.622, 10.786, 13.494], [13.539, 12.806, 6.577], [1.802, 0.919, 10.771], [6.515, 7.092, 5.126], [9.47, 5.501, 3.305], [5.33, 2.851, 9.378], [10.595, 2.629, 3.688]], "Ge": [[13.082, 8.914, 11.037], [1.086, 10.253, 4.116], [12.325, 1.322, 12.206], [13.581, 11.555, 12.363], [3.511, 4.604, 4.565], [7.215, 11.588, 5.108], [4.938, 4.522, 13.633], [7.855, 11.164, 12.851], [8.277, 0.786, 8.862], [5.845, 6.174, 10.672], [5.642, 1.936, 1.141], [8.1, 4.35, 5.98], [2.77, 6.157, 2.079], [6.515, 8.005, 8.564], [4.399, 13.692, 8.354], [3.332, 6.399, 8.034], [10.454, 12.152, 5.201], [7.436, 0.291, 12.236], [6.468, 9.822, 2.074], [12.351, 2.527, 8.749]], "S": [[4.311, 0.75, 10.356], [7.43, 6.03, 9.108], [8.248, 3.412, 4.009], [1.168, 7.726, 2.159], [5.916, 4.07, 1.806], [11.587, 12.909, 3.402], [12.044, 0.709, 10.061], [1.298, 13.764, 8.454], [5.468, 8.39, 10.521], [6.433, 0.397, 7.44], [2.159, 9.54, 2.261], [7.632, 1.147, 0.539], [7.697, 8.129, 2.987], [6.703, 5.255, 12.459], [4.878, 7.778, 7.036], [10.563, 3.905, 9.07], [9.09, 10.522, 4.55], [4.341, 6.515, 3.675], [9.236, 12.749, 11.98], [11.601, 2.867, 1.222], [12.759, 11.033, 10.333], [11.859, 7.432, 10.12]], "Se": [[1.752, 9.084, 6.032], [9.27, 2.832, 7.638], [9.826, 8.07, 0.025], [9.33, 0.488, 5.479], [5.874, 12.246, 11.988], [12.194, 1.347, 6.607], [5.863, 4.085, 6.928], [11.835, 11.044, 2.21], [8.95, 6.482, 6.014], [8.548, 8.981, 12.039], [11.954, 4.876, 5.843], [12.39, 13.192, 13.601], [13.178, 9.437, 13.373], [2.148, 5.09, 6.455], [10.526, 2.648, 13.052], [4.664, 0.552, 2.813], [0.546, 3.773, 9.112], [2.026, 4.025, 2.829], [7.439, 13.743, 4.147], [4.941, 2.818, 5.154], [12.75, 4.766, 1.098], [12.561, 9.612, 3.884], [8.172, 6.857, 1.23], [1.594, 12.547, 4.57], [13.045, 6.364, 4.538], [4.121, 11.252, 8.069], [1.748, 11.043, 7.478], [4.186, 2.354, 13.092], [2.731, 0.998, 7.078], [0.618, 2.522, 12.51], [1.32, 7.427, 8.695], [12.999, 2.826, 4.958], [5.125, 8.907, 0.456], [11.76, 6.437, 2.455], [3.889, 5.02, 9.97], [5.378, 10.459, 4.148], [2.024, 12.27, 12.14], [3.173, 6.06, 13.518], [8.269, 9.331, 7.699], [13.644, 4.418, 11.254], [1.073, 13.512, 2.458], [8.096, 11.416, 1.4], [3.126, 13.217, 1.366], [7.295, 11.608, 7.572], [1.661, 8.257, 10.884], [7.65, 2.145, 10.775], [11.487, 11.37, 7.165]]}}, "structure_relaxed_by_dft": {"cubic_cell_side_angstrom": 13.859, "positions_angstrom": {"Ag": [[2.895, 10.719, 10.382], [9.89, 12.668, 8.617], [9.97, 9.019, 9.913], [3.661, 10.782, 13.44], [13.325, 12.718, 7.993], [1.984, 1.138, 11.084], [6.605, 7.368, 5.081], [9.566, 5.504, 3.572], [5.245, 2.859, 9.509], [10.41, 2.744, 4.094]], "Ge": [[13.246, 9.007, 11.097], [1.206, 10.321, 3.988], [12.426, 1.443, 12.321], [13.698, 11.709, 12.466], [3.389, 4.672, 4.623], [7.318, 11.587, 5.144], [5.091, 4.54, 13.616], [7.921, 11.245, 12.912], [8.251, 0.73, 8.914], [5.69, 6.076, 10.68], [5.783, 1.975, 1.161], [7.959, 4.307, 6.096], [2.865, 6.123, 2.041], [6.407, 8.03, 8.448], [4.345, 13.773, 8.351], [3.544, 6.361, 8.073], [10.597, 12.139, 5.166], [7.559, 0.31, 12.317], [6.555, 9.904, 2.022], [12.464, 2.523, 8.793]], "S": [[4.37, 0.658, 10.394], [7.216, 5.983, 9.014], [8.07, 3.427, 4.08], [1.22, 7.704, 2.052], [6.046, 4.132, 1.752], [11.707, 12.958, 3.405], [11.973, 0.805, 10.211], [1.28, 0.166, 8.829], [5.345, 8.329, 10.427], [6.401, 0.379, 7.459], [2.258, 9.485, 2.15], [7.768, 1.121, 0.548], [7.798, 8.205, 2.963], [6.816, 5.391, 12.469], [5.002, 8.2, 6.784], [10.647, 3.923, 8.882], [9.197, 10.508, 4.565], [4.339, 6.531, 3.694], [9.346, 12.806, 12.056], [11.585, 3.012, 1.314], [12.788, 11.165, 10.469], [11.918, 7.572, 10.233]], "Se": [[1.698, 9.181, 6.017], [9.345, 2.721, 7.565], [9.805, 8.126, 13.828], [9.473, 0.345, 5.597], [5.968, 12.364, 12.045], [12.687, 1.258, 6.758], [5.736, 4.109, 7.067], [11.962, 11.124, 2.16], [8.883, 6.417, 6.082], [8.434, 9.009, 12.116], [12.17, 5.16, 6.032], [12.554, 13.394, 13.723], [13.372, 9.573, 13.449], [1.98, 5.318, 6.376], [10.621, 2.749, 13.204], [4.835, 0.577, 2.854], [0.49, 3.924, 9.178], [2.113, 3.983, 2.75], [7.585, 13.771, 4.244], [4.789, 2.851, 5.27], [12.708, 4.921, 1.106], [12.759, 9.673, 3.794], [8.241, 6.888, 1.237], [1.648, 12.634, 4.307], [13.355, 6.364, 4.503], [4.055, 11.344, 8.063], [1.692, 11.12, 7.347], [4.381, 2.316, 13.158], [2.559, 1.028, 7.221], [0.6, 2.698, 12.623], [1.38, 7.447, 8.633], [12.745, 3.038, 5.038], [5.253, 8.985, 0.372], [11.76, 6.484, 2.594], [3.781, 4.753, 10.556], [5.454, 10.621, 4.049], [2.078, 12.394, 12.201], [3.264, 6.04, 13.583], [8.349, 9.328, 7.906], [13.639, 4.545, 11.301], [1.432, 13.393, 2.079], [8.235, 11.454, 1.365], [3.629, 13.152, 1.26], [7.301, 11.542, 7.636], [1.704, 8.368, 10.793], [7.714, 2.147, 10.82], [11.509, 11.251, 7.163]]}}, "run_times": ["melt and quench on the learned potential PET-MAD-S 1.6 (with VASP's single points, to correct its pressure), 6 runs (95 to 101 atoms): 5,587 to 6,709 s each on 4 vCPUs (AMD EPYC).", "r²SCAN+rVV10 relaxation in VASP, 6 runs (95 to 101 atoms): 235 to 2,123 s each on 16 vCPUs (AMD EPYC, Intel Xeon).", "r²SCAN response to a field in VASP, 2 runs (95 to 101 atoms): 1,617 to 6,698 s each on 16 vCPUs (AMD EPYC).", "r²SCAN+rVV10 force constants in VASP, 2 runs (95 to 101 atoms): 601 to 650 s each on 16 vCPUs (AMD EPYC).", "r²SCAN+rVV10 elastic constants in VASP, 6 runs (95 to 101 atoms): 727 to 1,254 s each on 16 vCPUs (AMD EPYC, Intel Xeon).", "HSE06 levels in VASP, 4 runs (95 to 101 atoms): 205 to 1,360 s each on 16 vCPUs (AMD EPYC, Intel Xeon).", "r²SCAN optical spectrum in VASP, 4 runs (95 to 101 atoms): 519 to 1,057 s each on 16 vCPUs (AMD EPYC).", "r²SCAN response to a field in VASP, with no result, 2 runs: 177 to 188 s each on 16 vCPUs (AMD EPYC)."]}